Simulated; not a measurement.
{"formula": "InAlSb2", "space_group": "I-42d", "property": "piezoelectric response", "method": {"name": "r²SCAN+rVV10, from the Berry phases and stresses of strained cells, the Born charges and the vibrations at Γ, at 0 K, with the response to a field in r²SCAN", "program": "dft", "known_error": "In our tests of r²SCAN on three crystals like wurtzite, d₃₃ was 2 to 20% from the measured one, and a soft crystal's coefficients, or those whose electrons' and atoms' parts largely cancel, can be much further off."}, "notes": ["The coefficients are the independent ones of one domain, in Voigt's notation, with x along a and y in the plane of a and b. e is for a held strain, and d for a free crystal.", "The values leave out spin–orbit coupling.", "The remaining notes are on the crystal's structure and ground state.", "Without spin–orbit coupling, a narrow gap in r²SCAN+rVV10 of a compound of Sb, Te, Hg or Tl can be too wide as well as too narrow.", "With spin–orbit coupling a gap in r²SCAN+rVV10 is usually too narrow, so it needn't be nearer the real one than the gap without."], "caution": "Some of these results are doubtful; see the notes after them.", "structure": {"cell": {"a": 6.335, "c": 12.638}, "sites": [["In", "4a", 0, 0, 0], ["Al", "4b", 0, 0, 0.5], ["Sb", "8d", 0.271, 0.25, 0.125]], "relaxed_in": "r²SCAN+rVV10", "starting_structure": "a calculated one from the Alexandria database"}, "values": {"largest_longitudinal_e_C_per_m2": 0.09, "largest_longitudinal_d_pC_per_N": 1.3, "largest_shear_d_pC_per_N": 2.7, "size_of_hydrostatic_d_pC_per_N": 0.0, "largest_longitudinal_g_mV_m_per_N": 10.8, "largest_thickness_coupling_k2_percent": 0.1, "largest_shear_thickness_coupling_k2_percent": 0.2, "largest_clamped_film_e31f_C_per_m2": 0.1, "largest_harvesting_figure_GPa": 0.1, "e_C_per_m2": {"e14": -0.07, "e36": -0.1}, "d_pC_per_N": {"d14": -2.0, "d36": -2.7}, "elastic_constants_GPa": {"C11": 76.3, "C12": 39.6, "C13": 39.8, "C33": 76.4, "C44": 35.2, "C66": 35.2}}, "ground_state": {"method": "r²SCAN+rVV10", "program": "dft", "energy_above_hull_meV_per_atom": 0, "magnetic_order": "none"}, "notes_on_the_results": {"notes": ["The longitudinal e is largest in size along (x, y, z) = (0.58, 0.58, 0.58), at −0.09 C/m². Of that, −0.71 comes from the electrons with the atoms held, and +0.62 from the atoms' shifts.", "A plate's most nearly longitudinal thickness vibration has a coupling k² of up to 0.1%, with the plate's normal along (x, y, z) = (0.58, 0.58, 0.58). Along it, the static permittivity with the cell held is 13.7, and the stiffness against stretching is 99 GPa. A shear thickness vibration's k² is up to 0.2%, with the normal along (x, y, z) = (0.71, 0.00, 0.71).", "In a film that its substrate holds in the plane, the transverse coefficient e₃₁,f, which is the charge on its faces for a stretch in the plane, is up to 0.10 C/m² in size, with the film's normal along c. The harvesting figure e₃₁,f²/ε is up to 0.1 GPa, with the normal along c, where the film's relative permittivity is 13.7.", "In size, the largest longitudinal d is 1.3 pC/N, along (x, y, z) = (0.58, 0.58, 0.58). The largest voltage coefficient g of a plate with electrodes on its faces, which is d over the free crystal's permittivity, both along its normal, is 10.8 mV m/N, along (x, y, z) = (0.58, 0.58, 0.58). The largest shear coefficient of any cut is 2.7 pC/N in size, with the field along c, and the shear in the plane normal to the field. The crystal isn't polar, so an equal pressure on all sides gives no polarisation.", "The electrons' and the atoms' parts largely cancel, so e and the figures that follow from it are rough."]}, "run_times": {"this_property": ["r²SCAN+rVV10 finite-difference Γ-point phonons with their ground state (8 atoms, 5×5×5 k-mesh): 1.8 min on 16 vCPUs (AMD EPYC).", "r²SCAN DFPT permittivity and Born charges with their ground state (8 atoms, 5×5×5 k-mesh, 10×10×10 k-mesh for the field's response in a reduced basis): 2.9 min on 16 vCPUs (AMD EPYC).", "r²SCAN+rVV10 single point with Berry-phase polarisation, 3 runs (8 atoms, 6×6×6 k-mesh): 49 to 57 s each on 4 vCPUs (AMD EPYC), summing to 2.7 min.", "r²SCAN+rVV10 single point with Berry-phase polarisation, 2 runs (8 atoms, 6×6×6 k-mesh): 20 to 55 s each on 16 vCPUs (AMD EPYC).", "Together these used 1.8 vCPU-hours."]}}